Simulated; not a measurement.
{"formula": "AlF3", "space_group": "R-3c", "property": "core-level binding energy in X-ray photoemission", "of": {"line": "F 1s"}, "method": {"name": "HSE06 without the valence electrons' spin–orbit coupling, with a core electron taken out of one atom in a supercell of 64 atoms, and the valence electrons relaxed (ΔSCF)", "program": "dft", "known_error": "In our tests without moments, this calculation in HSE06 missed 25 measured lines of B to Ti by 0.45 eV on average, mostly on the low side."}, "notes": ["The hole leaves the supercell charged. The DFT code adds 1.22 eV for its periodic images, with the electrons' permittivity of 1.9 that it gives in r²SCAN.", "Counted from the valence band's top, an energy tells as much of that top as of the atom's charge, and a spectrum that is counted from the Fermi level would lie higher.", "The energies are the calculation's own, with no measured line to set their scale. In the supercell, the DFT code's search for a lower state of the electrons was off. Satellites, vibrations and surfaces are left out.", "The remaining notes are on the crystal's structure and ground state.", "The gap of a halide in r²SCAN is typically 25 to 35% too narrow, by our tests."], "structure": {"cell": {"a": 4.884, "c": 12.482}, "sites": [["Al", "6b", 0, 0, 0], ["F", "18e", 0.4136, 0, 0.25]], "relaxed_in": "r²SCAN", "starting_structure": "a measured one from the Crystallography Open Database"}, "values": {"binding_energy_from_the_valence_band_top_eV": 680.22, "counted_from": "the valence band's top"}, "ground_state": {"method": "r²SCAN", "program": "dft", "energy_above_hull_meV_per_atom": 0, "magnetic_order": "none"}, "notes_on_the_results": {"notes": ["The same calculation in plain r²SCAN gives 682.31 eV. Part of that difference is the core's own, and alike in all of the element's crystals."]}, "run_times": {"this_property": ["HSE06 single point (8 atoms, 72 k-points): 7 s on 16 vCPUs (AMD EPYC).", "r²SCAN DFPT permittivity and Born charges with their ground state (8 atoms, 5×5×5 k-mesh, 5×5×5 k-mesh for the density and further k-points of its own for the field's response): 6 s on 4 vCPUs (AMD EPYC).", "pydefect, image-charge correction: 2 s on 4 vCPUs (AMD EPYC).", "HSE06 ΔSCF core-level binding energy from a ground state and a spin-polarised core-hole run (64 atoms, 9 k-points): 10 min on 16 vCPUs (AMD EPYC).", "r²SCAN single point (8 atoms, 72 k-points): 4 s on 4 vCPUs (AMD EPYC).", "r²SCAN ΔSCF core-level binding energy from a ground state and a spin-polarised core-hole run (64 atoms, 9 k-points): 37 s on 16 vCPUs (AMD EPYC).", "Together these used 2.9 vCPU-hours."]}}